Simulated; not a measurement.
{"formula": "C3H9SBr", "space_group": "P2_1/m", "property": "Bader charges", "method": {"name": "r²SCAN+rVV10, with Bader's analysis of the density", "program": "our DFT code", "known_error": "In our tests on over 100 crystals, our DFT code's and VASP's mean charges of an element differed by 0.01 e in the median, and by about 0.3 e at most, in perchlorates, where our DFT code's match a calculation with all the electrons."}, "notes": ["A Bader charge is not an oxidation state: in a salt it's usually smaller, and in an alloy it also counts how the atoms share the space.", "Our own script averages the atoms' charges, and gives any maximum of the density on a bond between two like atoms of a non-metal or metalloid to those atoms.", "The remaining notes are on the crystal's structure and ground state.", "In a crystal of molecules, the gap in r²SCAN+rVV10 was typically 35 to 45% narrower than by G₀W₀ in our tests."], "structure": {"cell": {"a": 5.593, "b": 7.552, "c": 6.85, "beta": 87.28}, "sites": [["C", "2e", 0.2048, 0.25, 0.3694], ["C", "4f", 0.1758, 0.5668, 0.7763], ["H", "2e", 0.0921, 0.25, 0.5037], ["H", "4f", 0.0643, 0.0519, 0.7823], ["H", "4f", 0.3143, 0.1307, 0.3574], ["H", "4f", 0.2572, 0.5874, 0.6301], ["H", "4f", 0.3088, 0.5624, 0.8873], ["S", "2e", 1.0171, 0.25, 0.1648], ["Br", "2e", 0.6499, 0.25, 0.7435]], "relaxed_in": "r²SCAN+rVV10", "starting_structure": "a measured one from the Crystallography Open Database"}, "values": {"mean_charges_e": {"C": -0.19, "H": 0.11, "S": 0.37, "Br": -0.77}, "mean_basin_volumes_Å3": {"C": 10.7, "H": 5.8, "S": 18.9, "Br": 41.6}}, "ground_state": {"method": "r²SCAN+rVV10", "program": "our DFT code", "energy_above_hull_meV_per_atom": 6, "magnetic_order": "none"}, "notes_on_the_results": {"notes": ["The remaining notes are on the crystal's structure and ground state.", "Its volume ends 7% smaller than in the measured structure from which it began. The calculation leaves out thermal and zero-point expansion."]}, "run_times": {"this_property": ["Our DFT code, r²SCAN+rVV10 single point with Bader charges (28 atoms, 144 k-points): 12 s on 16 vCPUs (Intel Xeon)."]}}